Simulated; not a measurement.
{"formula": "TlCdMoF6", "space_group": "P-31c", "property": "orbital make-up of the electronic states", "method": {"name": "r²SCAN+U (U = 2.7 eV on Mo), with Löwdin's projections of the states", "program": "our DFT code", "known_error": "In our tests on eleven compounds of Cr to Ni, VASP's U, which acts on other orbitals than our DFT code's, gave the d states 1 to 9 points more of the valence edge, in one made the lowest empty state another band's, and moved the d states' centre up by up to 0.4 eV and the anion's p down by up to 0.6 in the five where those were compared, while another choice of orbitals often changes a share by 10 to 60% of itself."}, "notes": ["Our DFT code projects the states on free atoms' orbitals, made orthogonal by Löwdin's method, and our own script averages over energy, so counts and shares are approximate.", "A shell's centre is the mean energy of the middle 80% of its filled states, over all its element's atoms, and its marks are the means around their 10% and 90% points. Its count includes its share of the bonds, so a formally empty shell has one too.", "What a shell has below the lowest energy that is counted, as in the 2s bands of N, O and F, is left out, so its count can be short.", "In our tests against measurement (in arXiv:1505.05245 and arXiv:2007.11150), r²SCAN put the d states of Zn and Cd 1.6 to 3.2 eV too high.", "Energies are from the valence-band top, and states are counted down to −12 eV, or −17 for Tl 6s and Cd 4d. A shell may have gaps between its marks, so its centre is a mean and needn't be a level. Weight in a distant band can pull a mark far out, and the centre too.", "The U lowers the filled states of the shell that it acts on and raises the empty ones, so these figures depend on its size.", "The shares of the highest filled and the lowest empty state are means over any states that are degenerate with them. Those within 0.3 eV can differ, since a flatter band nearby can outweigh that state.", "These states are calculated without spin–orbit coupling, which would split Tl 6p.", "The remaining notes are on the crystal's structure and ground state.", "The gap in r²SCAN+U may be too narrow, but a U on Mo or W can also open a gap in a crystal that is really a metal.", "r²SCAN+U can choose the wrong magnetic order, or give one to a crystal that really has none."], "caution": "Some of these results are doubtful; see the notes after them.", "structure": {"cell": {"a": 5.847, "c": 11.402}, "sites": [["Tl", "2b", 0, 0, 0], ["Cd", "2c", "1/3", "2/3", 0.25], ["Mo", "2d", "2/3", "1/3", 0.25], ["F", "12i", 0.0218, 0.3799, 0.6531]], "relaxed_in": "r²SCAN+U (U = 2.7 eV on Mo)", "starting_structure": "a calculated one from the Alexandria database"}, "values": {"filled_shells": {"Tl 6s": {"electrons_per_atom": 1.9, "centre_eV": -2.78, "lower_mark_eV": -5.6, "upper_mark_eV": -1.6}, "Tl 6p": {"electrons_per_atom": 0.3, "centre_eV": -4.42, "lower_mark_eV": -5.9, "upper_mark_eV": -2.3}, "Cd 4d": {"electrons_per_atom": 10.0, "centre_eV": -7.28, "lower_mark_eV": -7.7, "upper_mark_eV": -4.7}, "Mo 4d": {"electrons_per_atom": 3.8, "centre_eV": -2.42, "lower_mark_eV": -5.8, "upper_mark_eV": -0.2}, "F 2p": {"electrons_per_atom": 5.7, "centre_eV": -4.3, "lower_mark_eV": -5.9, "upper_mark_eV": -3.0}}, "shares_within_0.3_eV_of_the_valence_band_top_percent": {"Mo 4d": 66, "F 2p": 29, "Tl 6s": 1, "Tl 6p": 1, "the rest": 2}, "shares_within_0.3_eV_of_the_conduction_band_bottom_percent": {"Tl 6p": 34, "F 2p": 8, "Mo 4d": 3, "Tl 6s": 1, "the rest": 55}, "shares_of_the_highest_filled_state_percent": {"Mo 4d": 59, "F 2p": 34, "Tl 6s": 5, "the rest": 2}, "shares_of_the_lowest_empty_state_percent": {"Tl 6p": 36, "F 2p": 8, "Mo 4d": 1, "the rest": 54}, "other_spins_edge_below_the_valence_band_top_eV": 1.43, "other_spins_edge_above_the_conduction_band_bottom_eV": 0.05, "top_and_bottom_have_opposite_spins": false}, "ground_state": {"method": "r²SCAN+U", "program": "our DFT code", "energy_above_hull_meV_per_atom": 41, "magnetic_order": "ferromagnetic", "kind_of_order_is_decided_in_this_method": false}, "notes_on_the_results": {"notes": ["The rest of the states lies in shells that aren't named, such as most elements' outer s, or in no orbital, as between the atoms. At the conduction-band bottom it is so large that the named shells are a poor description. Most metals' empty p shells aren't projected on, so their neighbours' counts and shares take in part of that weight.", "The remaining notes are on the crystal's structure and ground state.", "The magnetic order is undecided, since the lowest states are too close to rank with confidence.", "The gap depends on the order: in r²SCAN+U and on the same k-points, another state, with opposed spins and no net moment, has a gap that is 0.11 eV wider."]}, "run_times": {"this_property": ["Our DFT code, r²SCAN+U single point with density of states (18 atoms, 75 k-points, 605-point k-mesh for the density of states, spin-polarised): 42 s on 16 vCPUs (Intel Xeon)."]}}